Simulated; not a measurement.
{"formula": "Ca5(BO3)3F", "space_group": "Cm", "property": "relaxed structure and ground state", "method": {"name": "r²SCAN+rVV10", "program": "dft", "in_general": "The crystal is relaxed with density functional theory in a plane-wave PAW code, using r²SCAN+rVV10, with spin. That is r²SCAN, a meta-GGA functional, with the nonlocal rVV10 term for dispersion forces. DFT starts from a learned potential's guess (PET-MAD or PET-OMat) where that lies near the starting structure, and from the starting structure too where the guess goes far. A few collinear magnetic orders are tried wherever a moment survives, and the relaxation keeps the starting symmetry unless such an order lowers it. All this is at 0 K, for perfectly ordered crystals, without zero-point energy, spin–orbit coupling or a Hubbard U."}, "values": {"volume_Å3_per_atom": 12.43, "density_g_per_cm3": 2.94, "formation_energy_eV_per_atom": -3.274, "cohesive_energy_eV_per_atom": 6.41, "band_gap_eV": 4.88, "least_direct_gap_eV": 4.88, "magnetic_order": "none"}, "structure": {"cell": {"a": 8.098, "b": 15.981, "c": 3.519, "beta": 100.75}, "sites": [["Ca", "2a", 0, 0, 0], ["Ca", "4b", 0.1131, 0.3826, 0.2963], ["Ca", "4b", 0.2363, 0.1786, 0.6378], ["B", "2a", 0.3548, 0, 0.6779], ["B", "4b", 0.4212, 0.3043, 0.0532], ["O", "2a", 0.1825, 0, 0.587], ["O", "4b", 0.059, 0.1448, 0.0616], ["O", "4b", 0.2653, 0.3274, 0.8508], ["O", "4b", 0.4343, 0.2285, 0.2433], ["O", "4b", 0.4423, 0.0744, 0.7245], ["F", "2a", 0.7959, 0, 0.3953]], "relaxed_in": "r²SCAN+rVV10", "starting_structure": "a measured one from the Crystallography Open Database", "before_relaxation": {"space_group": "Cm", "cell": {"a": 8.129, "b": 16.051, "c": 3.539, "beta": 100.94}, "sites": [["Ca", "2a", 0, 0, 0], ["Ca", "4b", 0.1125, 0.3825, 0.2958], ["Ca", "4b", 0.2343, 0.1782, 0.6337], ["B", "2a", 0.3556, 0, 0.674], ["B", "4b", 0.42, 0.3043, 0.047], ["O", "2a", 0.1826, 0, 0.581], ["O", "4b", 0.0566, 0.1439, 0.055], ["O", "4b", 0.263, 0.3278, 0.843], ["O", "4b", 0.4359, 0.2293, 0.235], ["O", "4b", 0.444, 0.0737, 0.722], ["F", "2a", 0.7952, 0, 0.388]]}}, "measured": ["Measured at an unlisted temperature: a = 8.129 Å, b = 16.051 Å, c = 3.539 Å and β = 100.94° (Acta Crystallographica C 45, 1861, 1989; COD 2018872). The relaxed volume is 1.3% smaller. In the measured cell, the relaxed fractional coordinates put every atom within 0.03 Å of its measured place."], "notes_on_the_results": {"notes": ["Relaxed Ca₅(BO₃)₃F: space group Cm, 18 atoms in the primitive cell, 12.43 Å³ per atom, 2.94 g/cm³", "Neighbours: Ca1 has 4 O (1 at 2.26, 1 at 2.30 and 2 at 2.37 Å) and 2 F at 2.35 and 2.44 Å [CaO₄F₂ octahedron, angles 80 to 101°]. Ca2 has 5 O at 2.28 to 2.34 Å and 1 F at 2.37 Å [CaO₅F octahedron, angles 80 to 99°]. Ca3 has 8 O (6 at 2.32 to 2.54 and 2 at 2.89 to 2.97 Å). B1 and B2 have 3 O at 1.37 to 1.38 Å. O1 has 1 B at 1.37 Å and 4 Ca (1 at 2.26, 1 at 2.30 and 2 at 2.89 Å). O2, O3 and O5 have 1 B at 1.38 Å and 3 Ca at 2.28 to 2.49 Å. O4 has 1 B at 1.38 Å and 4 Ca (3 at 2.28 to 2.54 and 1 at 2.97 Å). F has 4 Ca (1 at 2.35, 2 at 2.37 and 1 at 2.44 Å). The shortest Ca–B distance is 2.76 Å and Ca–Ca 3.52 Å.", "Formation energy: −3.274 eV per atom, from fcc Ca (space group Fm-3m), α-rhombohedral B (space group R-3m), O₂ molecules and F₂ molecules.", "Magnetism: no moments survive from a start with parallel spins.", "Band gap (r²SCAN+rVV10): 4.88 eV, direct, at Γ."]}, "run_times": {"this_calculation": ["r²SCAN+rVV10 single point, 2 runs (18 atoms): 9 s (48 k-points, spin-polarised) and 16 s (192 k-points) on 16 vCPUs (Intel Xeon).", "r²SCAN+rVV10 relaxation (18 atoms, 48 k-points, 5 steps): 9 s on 16 vCPUs (Intel Xeon).", "r²SCAN+rVV10 single point with band energies (18 atoms, 48 k-points, bands at 94 k-points): 16 s on 16 vCPUs (AMD EPYC).", "r²SCAN+rVV10 single point with band energies (18 atoms, 48 k-points, bands at 15 k-points): 12 s on 4 vCPUs (AMD EPYC).", "Together these used 14 vCPU-minutes."]}}